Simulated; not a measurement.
{"formula": "BaPd2Zn", "space_group": "R-3m", "property": "electric field gradients and quadrupole couplings", "method": {"name": "r²SCAN", "program": "our DFT code", "known_error": "In our tests on 74 crystals, 83 quadrupole couplings of various elements lay typically 10% from the measured ones, and within 25% four times in five, though small ones can be far off."}, "notes": ["The gradients are for atoms at rest. Vzz is the tensor's principal value of largest size. A coupling is the size of eQVzz/h, for the isotope's tabulated quadrupole moment Q (Stone, IAEA, INDC(NDS)-0833, 2021).", "The gradient at Pd is what is left of large parts that cancel. In our repeats of gradients over 0.3 × 10²¹ V/m² that passed our other checks, our DFT code's and VASP's sizes differed by over a quarter at 3 of 36 sites of Pd and 12 of 55 of Pt."], "caution": "Some of these results are doubtful; see the notes after them.", "structure": {"cell": {"a": 4.447, "c": 16.392}, "sites": [["Ba", "3a", 0, 0, 0], ["Pd", "6c", 0, 0, 0.1956], ["Zn", "3b", 0, 0, 0.5]], "relaxed_in": "r²SCAN", "starting_structure": "a calculated one from the Open Quantum Materials Database"}, "values": {"sites": {"Ba": {"Vzz_1e21_V_per_m2": -14.6, "asymmetry": 0.0, "isotope": "137Ba", "quadrupole_coupling_size_MHz": 83.1, "highest_NQR_line_MHz": 41.5}, "Pd": {"Vzz_1e21_V_per_m2": 9.69, "asymmetry": 0.0, "isotope": "105Pd", "quadrupole_coupling_size_MHz": 155, "highest_NQR_line_MHz": 46.4}, "Zn": {"Vzz_1e21_V_per_m2": 7.91, "asymmetry": 0.0, "Vzz_axis": "along c", "isotope": "67Zn", "quadrupole_coupling_size_MHz": 23.3, "highest_NQR_line_MHz": 7.0}}}, "ground_state": {"method": "r²SCAN", "program": "our DFT code", "energy_above_hull_meV_per_atom": 38, "magnetic_order": "none"}, "notes_on_the_results": {"notes": ["At Ba and Pd, a coarser mesh of k-points may change the gradient by up to a quarter, or by 0.04 × 10²¹ V/m² where it is small."]}, "run_times": {"this_property": ["Our DFT code, r²SCAN single point with electric field gradients, 2 runs (4 atoms): 11 s (5,324 k-points) and 22 s (12,800 k-points) on 16 vCPUs (AMD EPYC)."]}}